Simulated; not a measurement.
{"formula": "V12Au3Si", "space_group": "Pmmm", "property": "orbital make-up of the electronic states", "method": {"name": "r²SCAN, with Löwdin's projections of the states", "program": "our DFT code", "known_error": "In our tests on 61 crystals, our DFT code and VASP agreed within 0.05 eV on a centre and 1 point on a share nine times in ten, but another choice of orbitals often changes a share by 10 to 60% of itself, and typically moves a centre by 0.1 eV, or by 0.3 for an early metal's d and 0.7 for a metal's p."}, "notes": ["Our DFT code projects the states on free atoms' orbitals, made orthogonal by Löwdin's method, and our own script averages over energy, so counts and shares are approximate.", "A shell's centre is the mean energy of the middle 80% of its filled states, over all its element's atoms, and its marks are the means around their 10% and 90% points. Its count includes its share of the bonds, so a formally empty shell has one too.", "Energies are from the Fermi level, and states are counted down to −12 eV, or −17 for V 3d and Si 3p. A shell may have gaps between its marks, so its centre is a mean and needn't be a level. Weight in a distant band can pull a mark far out, and the centre too.", "Densities of states are of both spins, and are converged to about 5%, except beside narrow peaks and in dips. Those at the Fermi level are averaged over about 0.1 eV, so beside a steep edge they take in its tail.", "The rest of the states lies in shells that aren't named, such as most elements' outer s, or in no orbital, as between the atoms. Most metals' empty p shells aren't projected on, so their neighbours' counts and shares take in part of that weight.", "These states are calculated without spin–orbit coupling, which would split Au 5d.", "The remaining notes are on the crystal's structure and ground state.", "r²SCAN can give a metal moments that are too large, or that the real one lacks, and can choose the wrong order."], "caution": "The crystal's structure or ground state is in some doubt; see the notes after the results.", "values": {"filled_shells": {"V 3d": {"electrons_per_atom": 4.0, "centre_eV": -1.55, "lower_mark_eV": -4.4, "upper_mark_eV": -0.3}, "Au 5d": {"electrons_per_atom": 9.4, "centre_eV": -6.03, "lower_mark_eV": -6.4, "upper_mark_eV": -4.7}, "Si 3p": {"electrons_per_atom": 3.2, "centre_eV": -3.68, "lower_mark_eV": -5.2, "upper_mark_eV": -1.7}}, "states_at_the_fermi_level_per_eV_per_atom": 1.03, "mean_states_per_eV_per_atom_in_ranges_from_the_fermi_level": {"−1.5 to 0 eV": 1.21, "−0.3 to 0 eV": 1.05, "0 to 0.3 eV": 0.97, "0 to 1.5 eV": 0.89}, "shares_at_the_fermi_level_percent": {"V 3d": 85, "Au 5d": 4, "Si 3p": 1, "the rest": 10}, "states_at_the_fermi_level_per_eV_per_atom_of_its_element": {"V 3d": 1.17, "Au 5d": 0.19, "Si 3p": 0.14}}, "structure": {"cell": {"a": 4.815, "b": 4.841, "c": 9.658}, "sites": [["V", "2i", 0.2495, 0, 0], ["V", "2j", 0.2627, 0, 0.5], ["V", "2r", 0, 0.5, 0.1243], ["V", "2r", 0, 0.5, 0.375], ["V", "4v", 0.5, 0.2541, 0.2616], ["Au", "1f", 0.5, 0.5, 0], ["Au", "2q", 0, 0, 0.2504], ["Si", "1h", 0.5, 0.5, 0.5]], "relaxed_in": "r²SCAN", "starting_structure": "a calculated one from the Alexandria database"}, "ground_state": {"method": "r²SCAN", "program": "our DFT code", "energy_above_hull_meV_per_atom": 12, "magnetic_order": "antiferromagnetic"}, "notes_on_the_results": {"notes": ["Within 1.5 eV of the Fermi level the density of states, per eV and atom and averaged over about 0.1 eV, is highest (1.68) at −1.25 eV. It stays above half of that from −2.23 to +0.38 eV, which reaches beyond those 1.5 eV. Within 1.5 eV of the Fermi level it is lowest (0.72) at +1.00 eV.", "The remaining notes are on the crystal's structure and ground state.", "In its magnetic order, a distortion shifts atoms by up to 0.03 Å, which is averaged out in the structure that is given."]}, "run_times": {"this_property": ["Our DFT code, r²SCAN single point with density of states (16 atoms, 256 k-points, 1,372-point k-mesh for the density of states, spin-polarised): 18 min on 16 vCPUs (Intel Xeon)."]}}